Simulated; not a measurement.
{"formula": "Na2AmCl6", "space_group": "P4_2/mnm", "property": "Bader charges", "method": {"name": "r²SCAN+rVV10, with Bader's analysis of the density", "program": "our DFT code", "known_error": "In our tests on over 100 crystals, our DFT code's and VASP's mean charges of an element differed by 0.01 e in the median, and by about 0.3 e at most, in perchlorates, where our DFT code's match a calculation with all the electrons."}, "notes": ["A Bader charge is not an oxidation state: in a salt it's usually smaller, and in an alloy it also counts how the atoms share the space.", "Our own script averages the atoms' charges, and gives any maximum of the density on a bond between two like atoms of a non-metal or metalloid to those atoms.", "The values leave out spin–orbit coupling.", "The remaining notes are on the crystal's structure and ground state.", "Nearly all the compounds of Am from which the hull is built are copies of like elements' compounds, so a missing competing phase is likelier than usual.", "A partly filled 5f shell has several states in r²SCAN, and a calculation can end in one that is up to 0.1 eV per atom above the lowest, with another gap and another ranking of the magnetic orders. In our tests against measurement, r²SCAN bound trivalent americium too weakly, by about 0.8 eV for each Am atom, and tetravalent by 0.4. So it can make americium divalent where it really isn't.", "r²SCAN puts the filled 5f levels of americium too high and the empty ones too low, so the real gap may be much wider than r²SCAN's, as it was by 1.5 to 2 eV in our tests of three dioxides.", "With spin–orbit coupling a gap in r²SCAN+rVV10 is usually too narrow, so it needn't be nearer the real one than the gap without.", "r²SCAN+rVV10 can choose the wrong magnetic order, or give one to a crystal that really has none."], "caution": "The crystal's structure or ground state is in some doubt; see the notes after the results.", "values": {"mean_charges_e": {"Na": 0.89, "Am": 2.18, "Cl": -0.66}, "mean_basin_volumes_Å3": {"Na": 9.1, "Am": 17.9, "Cl": 34.8}}, "structure": {"cell": {"a": 6.281, "c": 12.454}, "sites": [["Na", "4e", 0, 0, 0.3332], ["Am", "2a", 0, 0, 0], ["Cl", "4f", 0.2912, 0.2912, 0], ["Cl", "8j", 0.3083, 0.3083, 0.3406]], "relaxed_in": "r²SCAN+rVV10", "starting_structure": "a guess, made by putting other elements into another crystal's structure, with its cell estimated from like compounds, by learned potentials and a fit to DFT's volumes"}, "ground_state": {"method": "r²SCAN+rVV10", "program": "our DFT code", "energy_above_hull_meV_per_atom": 37, "magnetic_order": "antiferromagnetic"}, "notes_on_the_results": {"notes": ["The remaining notes are on the crystal's structure and ground state.", "The ground state's moments on americium are the spins alone, without the orbital moments that spin–orbit coupling brings. The real moments on americium, and their order, may be quite different, or they may vanish.", "The ground state's band edges weren't searched for again with spin–orbit coupling, so its gap with that may be too wide."]}, "run_times": {"this_property": ["Our DFT code, r²SCAN+rVV10 single point with Bader charges (36 atoms, 54 k-points, spin-polarised): 2.5 min on 16 vCPUs (Intel Xeon)."]}}